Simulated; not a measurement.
{"formula": "Rb2U2O7", "space_group": "P2_1/c", "property": "refractive index and optical absorption", "method": {"name": "r²SCAN by independent particles, moved to HSE06's gap, without excitons, local fields, phonons or spin–orbit coupling", "program": "dft", "known_error": "In our tests on 54 crystals with direct gaps over 1.2 eV, it missed the refractive index measured below the gap by 3% on average, while Abbe numbers were about a quarter too high, and absorption near the edge was often only half the measured."}, "notes": ["The onsets share the error of HSE06's gap. In our three tests on gaps that end in an empty f level, HSE06 without spin–orbit coupling lay 0 to 1.1 eV above the measured optical gap.", "The remaining notes are on the crystal's structure and ground state.", "A real form can lie above another if it is made at high pressure or temperature. DFT can also misrank two forms, as r²SCAN puts rutile above anatase, and hcp Co above bcc.", "Where empty 5f levels set the gap, that in r²SCAN can be far narrower than a hybrid functional's, and we haven't tested it against measurement.", "With spin–orbit coupling a gap in r²SCAN is usually too narrow, so it needn't be nearer the real one than the gap without."], "caution": "Some of these results are doubtful; see the notes after them.", "values": {"refractive_index_at_long_wavelengths": 1.91, "electronic_permittivity": 3.64, "refractive_index_at_589_nm": 1.96, "refractive_index_at_589_nm_by_polarisation": {"along b": 1.93, "nearly perpendicular to the bc plane": 1.97, "at 9° from c": 1.98}, "birefringence_at_long_wavelengths": 0.073, "birefringence_at_589_nm": 0.055, "abbe_number": 23, "onset_of_direct_absorption_at_1_per_μm_eV": 3.85, "onset_above_band_gap_eV": 0.21, "onset_of_direct_absorption_at_10_per_μm_eV": 4.17, "direct_absorption_at_589_nm_per_μm": 0, "efficiency_of_an_ideal_solar_cell_0.5_μm_thick_by_direct_absorption_percent": 0.3}, "structure": {"cell": {"a": 7.382, "b": 8.045, "c": 6.99, "beta": 108.72}, "sites": [["Rb", "4e", 0.4932, 0.1195, 0.2268], ["U", "4e", 0.0067, 0.6217, 0.7776], ["O", "2a", 0, 0, 0], ["O", "4e", 0.0153, 0.6387, 0.1092], ["O", "4e", 0.2587, 0.1371, 0.8087], ["O", "4e", 0.2729, 0.6193, 0.8665]], "relaxed_in": "r²SCAN", "starting_structure": "a measured one from the Crystallography Open Database"}, "ground_state": {"method": "r²SCAN", "program": "dft", "energy_above_hull_meV_per_atom": 12, "magnetic_order": "none"}, "notes_on_the_results": {"notes": ["Every transition is moved up by 1.54 eV, which makes the least direct gap 3.64 eV, as in HSE06. That is also its band gap.", "The transition across r²SCAN's least direct gap, at Γ, is forbidden or nearly so: its Kane energy 2|p|²/m is under 0.01 eV. The first transition at that point whose mean Kane energy is 1 eV or more lies 0.84 eV higher.", "Some polarisation reaches 1 per μm at 3.79 eV, and at 4.54 eV all of them do, a spread of 0.75 eV. The first polarisation lies along b and the last perpendicular to the bc plane, 90° apart.", "Up to 11 eV, the mean ε₂, smoothed, has 5 peaks, of which the lowest in energy and the most prominent are 2.8 at 4.6 eV, 2.4 at 7.4 eV, 3.3 at 8.5 eV and 4.8 at 10.3 eV.", "With an empty 5f shell, the real absorption can begin far under HSE06's gap. UO₃'s begins about 1 eV under it (Wei et al., Chem. Sci. 16, 6744, 2025), and uranyl salts absorb from 2.5 eV (Skrodzki et al., Sci. Rep. 8, 11629, 2018), though our HSE06 gives UO₂F₂ a gap of 5.0 eV. If p, d or f levels of uranium form a band edge, spin–orbit coupling mixes them, which can brighten a weak or forbidden transition, though not one that parity forbids, and can shrink the spread between polarisations. r²SCAN misplaces the f levels of uranium, so the transitions from or to them are unreliable.", "Spin–orbit coupling, which is left out, narrows the least direct gap by 0.50 eV, and may move the onsets by as much. A solar cell's efficiency could be far from this one.", "The remaining notes are on the crystal's structure and ground state.", "The crystal lies 12 meV per atom above another structure of this formula, one built by analogy with a form of Ba₂U₂O₇, in space group Imma."]}, "run_times": {"this_property": ["HSE06 single point with band energies (22 atoms, 24 k-points, bands at 6 k-points): 3.2 min on 16 vCPUs (AMD EPYC).", "r²SCAN single point with independent-particle optics, 2 runs (22 atoms, 48 k-points): 42 s (1 k-point for the optics, 82 empty bands) and 16 min (126 empty bands) on 4 vCPUs (AMD EPYC).", "Together these used 2.0 vCPU-hours."]}}